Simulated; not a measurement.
{"formula": "Ti2TeS6", "space_group": "C2/m", "property": "electric field gradients and quadrupole couplings", "method": {"name": "r²SCAN+rVV10", "program": "dft", "known_error": "In our tests on 74 crystals, 83 quadrupole couplings of various elements lay typically 10% from the measured ones, and within 25% four times in five, though small ones can be far off."}, "notes": ["The gradients are for atoms at rest. Vzz is the tensor's principal value of largest size. A coupling is the size of eQVzz/h, for the isotope's tabulated quadrupole moment Q (Stone, IAEA, INDC(NDS)-0833, 2021). A site's number counts its element's sites in the structure's order.", "Spin–orbit coupling is left out, which can move the gradients at and beside Te. In our tests it moved some heavy elements' by next to nothing, and Bi's in Bi₂Se₃ by over half."], "caution": "The crystal's structure or ground state is in some doubt; see the notes after the results.", "structure": {"cell": {"a": 15.708, "b": 3.529, "c": 7.232, "beta": 103.86}, "sites": [["Ti", "4i", 0.3272, 0, 0.6569], ["Te", "2a", 0, 0, 0], ["S", "4i", 0.1703, 0, 0.1054], ["S", "4i", 0.1707, 0, 0.576], ["S", "4i", 0.489, 0, 0.7302]], "relaxed_in": "r²SCAN+rVV10", "starting_structure": "a calculated one from the Alexandria database"}, "values": {"sites": {"Ti": {"Vzz_1e21_V_per_m2": -1.46, "asymmetry": 0.36, "Vzz_axis": "along a", "isotope": "49Ti", "quadrupole_coupling_size_MHz": 8.7, "highest_NQR_line_MHz": 1.84}, "Te": {"Vzz_1e21_V_per_m2": 6.98, "asymmetry": 0.16}, "S1": {"Vzz_1e21_V_per_m2": 10.1, "asymmetry": 0.28, "isotope": "33S", "quadrupole_coupling_size_MHz": 17.0, "highest_NQR_line_MHz": 8.62}, "S2": {"Vzz_1e21_V_per_m2": -1.3, "asymmetry": 0.67, "isotope": "33S", "quadrupole_coupling_size_MHz": 2.18, "highest_NQR_line_MHz": 1.17}, "S3": {"Vzz_1e21_V_per_m2": -10.2, "asymmetry": 0.28, "isotope": "33S", "quadrupole_coupling_size_MHz": 17.1, "highest_NQR_line_MHz": 8.67}}}, "ground_state": {"method": "r²SCAN+rVV10", "program": "dft", "energy_above_hull_meV_per_atom": 64, "magnetic_order": "none"}, "notes_on_the_results": {"notes": ["The remaining notes are on the crystal's structure and ground state.", "In r²SCAN+rVV10, a gap as narrow as this crystal's is often half the real one, or less."]}, "run_times": {"this_property": ["r²SCAN+rVV10 single point with electric field gradients (9 atoms, 225 k-points): 18 s on 16 vCPUs (AMD EPYC)."]}}